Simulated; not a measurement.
{"material": "P6₃/mmc Mg(0001) on Fd-3m ZrW₂(111)", "family": "joints between two conductors", "design": {"substrate": "ZrW2", "film": "Mg", "fit": 1}, "method": "One abrupt interface between two stoichiometric slabs in vacuum, at 0 K, with the film strained to the substrate. Indices are on the axes of each space group's standard setting. Each crystal was relaxed beforehand in r²SCAN+rVV10 in VASP. The learned potential PET-MAD ranked its faces and endings, and with D3 chose the arrangement, and but for magnetic metals and some other magnets set the film's thinning and inner displacements and each slab's far face, which DFT holds as they are. r²SCAN+rVV10 in our DFT code (PAW, 480 eV, dipole correction) relaxed up to 6 Å on each side of the interface, and the same atoms of each slab alone, for up to three pairs of endings. The values are those of the pair with the highest work of separation less the cost of its two cuts, which is the potential's less what the bare slabs gain in DFT.", "check_against_measurements": {"summary": "The works were compared with published values for 30 pairs. The 6 pairs of solid elements, whose values rest on estimated surface energies, were 0.27 J/m² off (root mean square), but the 24 of a metal on a carbide, nitride or boride, mostly measured as liquid drops and then raised by 28% (the median by which the solid metals' calculated surface energies exceed their liquids' measured surface tensions), were 1.3 J/m² too high on average, and their differences hardly beat predicting none (1.15 against 1.26 J/m²). The work functions of 41 faces, nearly all of elements, were 0.31 eV off, and 0.11 eV too low on average. Works between other compounds, and the distance, are unchecked. About a fifth of the library was added after this comparison: most of its magnets, ordered alloys and semimetals, every crystal of over 24 atoms, and those with Pr, Nd or a noble gas.", "properties": {"work of separation": {"bar": "missed, with an error in a change of 1.18 J/m², against a bar of 0.45 and 1.44 for predicting no change", "least_change_taken_as_resolved": "1.45 J/m²"}, "contact potential": {"bar": "missed, with an error in a change of 0.41 eV, against a bar of 0.30 and 0.82 for predicting no change", "least_change_taken_as_resolved": "0.45 eV"}}}, "warnings": ["Nothing tests how far the two crystals would react in time, or whether this interface could be grown. Other faces, endings or oxygen contents can give very different values."], "substrate": {"formula": "ZrW2", "space_group": "Fd-3m", "lattice_lengths_A": [7.607, 7.607, 7.607], "face": "(111)", "cells_in_the_ending": 1, "outer_planes_before_relaxing": "W₃, Zr at 1.6 Å, W at 2.2 Å, Zr at 2.7 Å", "on_the_relaxed_bare_face": "each element's outermost atom lies at a depth of 0.0 Å for W and 1.5 Å for Zr", "bare_work_function_eV": 5.07}, "film": {"formula": "Mg", "space_group": "P6_3/mmc", "lattice_lengths_A": [3.142, 3.142, 5.236], "face": "(0001)", "cells_in_the_ending": 1, "outer_planes_before_relaxing": "Mg, Mg at 2.6 Å", "note": "The lattice lengths are the unstrained crystal's, and the bare levels the strained film's.", "bare_work_function_eV": 3.85}, "fit": "3 cells of Mg(0001) on 1 of ZrW₂(111), with [01-10] along [10-1], in 25.1 Å² and 33 atoms; the film is strained by −1.2% and −1.2% in the plane and +0.7% along its normal", "values": {"work_of_separation_J_per_m2": 3.68, "shortest_distance_across_A": 2.92, "contact_potential_eV": -1.22}, "standard_errors": {}, "definitions": {"work_of_separation_J_per_m2": "The energy to part the interface into two relaxed slabs, with the film still strained.", "shortest_distance_across_A": "The shortest distance between an atom of the substrate and one of the film.", "contact_potential_eV": "The film's work function less the substrate's, on the bare faces that join."}, "search": ["the learned potential PET-MAD, with D3's dispersion, relaxed 30 placings of 3 pairs of endings, and has a work of separation of 3.74 J/m² for this one", "ZrW₂ ends, before relaxing and in one cell of its face, in W₃, Zr at 1.6 Å, W at 2.2 Å, Zr at 2.7 Å", "Mg ends, before relaxing and in one cell of its face, in Mg, Mg at 2.6 Å"], "other_endings": ["in the same DFT with ZrW₂ ending in Zr, W at 0.5 Å, Zr at 1.1 Å, W₃ at 2.7 Å, which ranks 1.12 J/m² behind: contact potential +0.31 eV and work of separation 2.53 J/m², with a bare work function of 3.54 eV for ZrW₂ and Mg–W nearest across (its joined cell's furthest atom, of Zr, moved 0.26 Å)", "in the same DFT with ZrW₂ ending in Zr, W₃ at 1.6 Å, which ranks 1.57 J/m² behind: contact potential +0.97 eV and work of separation 2.35 J/m², with a bare work function of 2.88 eV for ZrW₂ and Mg–Zr nearest across (its joined cell's furthest atom, of Mg, moved 1.71 Å; less sure, for a rearranged joined cell)"], "bonding": "shortest distance across 2.92 Å (Mg–W, the film's atom first); contacts within 1.17 times their covalent radii and 0.7 Å of both atoms' shortest: Mg–W 47.9 per nm² at 2.92–3.08 Å, Mg–Zr 4.0 per nm² at 3.11 Å", "structure": {"cell_A": [[5.379, 0.0, 0.0], [-2.689, 4.658, 0.0], [0.0, 0.0, 38.4]], "symbols": "Zr W Zr W W W Zr W Zr W W W Zr W Zr W W W Mg Mg Mg Mg Mg Mg Mg Mg Mg Mg Mg Mg Mg Mg Mg", "substrate_atoms": 18, "positions_from_the_learned_potential_A": [[2.7, 1.56, 7.13], [0.01, 0.0, 7.63], [0.01, 3.11, 8.11], [4.04, 0.78, 9.7], [1.35, 0.78, 9.7], [2.7, 3.1, 9.7], [0.0, 3.1, 11.36], [2.69, 1.55, 11.9], [5.38, 0.0, 12.46], [1.35, 2.33, 14.11], [-1.35, 2.33, 14.11], [2.69, 0.0, 14.11], [5.38, 0.0, 15.74], [-0.0, 3.11, 16.28], [2.69, 1.56, 16.84], [-1.37, 3.89, 18.48], [1.36, 3.9, 18.48], [-0.0, 1.54, 18.48], [-0.0, 3.12, 31.27], [0.89, 1.56, 28.64], [-0.0, 3.12, 26.03], [0.92, 1.56, 23.44], [-0.0, 3.11, 20.97], [-0.0, 0.01, 31.27], [-1.8, 3.12, 28.64], [-0.0, 0.01, 26.03], [3.57, 3.1, 23.44], [-0.0, 0.01, 20.96], [2.69, 1.57, 31.27], [3.58, 0.01, 28.64], [2.69, 1.57, 26.03], [3.57, 0.03, 23.44], [2.69, 1.56, 20.01]], "relaxed_positions_A": [[2.7, 1.56, 7.13], [0.01, 0.0, 7.63], [0.01, 3.11, 8.11], [4.04, 0.78, 9.7], [1.35, 0.78, 9.7], [2.7, 3.1, 9.7], [0.0, 3.1, 11.36], [2.69, 1.55, 11.9], [5.38, 0.0, 12.46], [1.35, 2.33, 14.1], [-1.35, 2.33, 14.11], [2.69, 0.0, 14.11], [5.38, 0.0, 15.76], [-0.0, 3.11, 16.29], [2.69, 1.55, 16.86], [-1.37, 3.89, 18.49], [1.36, 3.89, 18.49], [0.0, 1.54, 18.49], [0.0, 3.11, 31.33], [0.9, 1.55, 28.7], [-0.0, 3.11, 26.09], [0.93, 1.56, 23.5], [0.0, 3.11, 20.98], [0.0, 0.0, 31.33], [-1.79, 3.11, 28.7], [-0.0, 0.0, 26.09], [3.57, 3.09, 23.5], [-0.0, 0.01, 20.98], [2.69, 1.56, 31.33], [3.59, 0.0, 28.7], [2.69, 1.56, 26.09], [3.57, 0.04, 23.5], [2.68, 1.56, 19.96]], "largest_force_eV_per_A": 0.046}, "run_times": ["structure search with the learned potential PET-MAD and D3 (33 atoms): 99 s on 16 vCPUs (Intel Xeon).", "r²SCAN+rVV10 relaxation of a slab in our DFT code, 7 runs (15 to 33 atoms): 12 to 69 s each on 16 vCPUs (AMD EPYC, Intel Xeon).", "r²SCAN+rVV10 single point of a slab in our DFT code, 7 runs (15 to 33 atoms): 8 to 64 s each on 16 vCPUs (AMD EPYC)."]}